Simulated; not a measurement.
{"formula": "Mn4ZnSiC2", "space_group": "P-6m2", "property": "Bader charges", "method": {"name": "r²SCAN, with Bader's analysis of the density", "program": "our DFT code", "known_error": "In our tests on over 100 crystals, our DFT code's and VASP's mean charges of an element differed by 0.01 e in the median, and by about 0.3 e at most, in perchlorates, where our DFT code's match a calculation with all the electrons."}, "notes": ["A Bader charge is not an oxidation state: in a salt it's usually smaller, and in an alloy it also counts how the atoms share the space.", "Our own script averages the atoms' charges, and gives any maximum of the density on a bond between two like atoms of a non-metal or metalloid to those atoms.", "Electrons between the atoms, as in an electride, count as an atom's unless the density has a maximum there.", "The remaining notes are on the crystal's structure and ground state.", "r²SCAN can give a metal moments that are too large, or that the real one lacks, and can choose the wrong order."], "values": {"mean_charges_e": {"Mn": 0.82, "Zn": -0.24, "Si": -0.37, "C": -1.34}, "mean_basin_volumes_Å3": {"Mn": 9.6, "Zn": 15.5, "Si": 15.2, "C": 9.1}}, "structure": {"cell": {"a": 2.84, "c": 12.513}, "sites": [["Mn", "2g", 0, 0, 0.3467], ["Mn", "2h", "1/3", "2/3", 0.1703], ["Zn", "1a", 0, 0, 0], ["Si", "1d", "1/3", "2/3", 0.5], ["C", "2i", "2/3", "1/3", 0.2558]], "relaxed_in": "r²SCAN", "starting_structure": "a calculated one from the Open Quantum Materials Database"}, "ground_state": {"method": "r²SCAN", "program": "our DFT code", "energy_above_hull_meV_per_atom": 86, "magnetic_order": "antiferromagnetic"}, "run_times": {"this_property": ["Our DFT code, r²SCAN single point with Bader charges (8 atoms, 1,156 k-points, spin-polarised): 28 s on 16 vCPUs (AMD EPYC)."]}}